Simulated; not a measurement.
{"formula": "SrSeO4", "space_group": "P2_1/c", "property": "relaxed structure and ground state", "method": {"name": "MS2", "program": "VASP 6.6.1", "in_general": "The crystal is relaxed with density functional theory in VASP, a plane-wave PAW code, using MS2, a meta-GGA functional, with spin. DFT starts from a learned potential's guess (PET-MAD or PET-OMat) where that lies near the starting structure, and from the starting structure too where the guess goes far. A few collinear magnetic orders are tried wherever a moment survives, and the relaxation keeps the starting symmetry unless such an order lowers it. All this is at 0 K, for perfectly ordered crystals, without zero-point energy, spin–orbit coupling, a Hubbard U or long-range dispersion forces. VASP gives the energies, forces and stresses, and our own optimiser moves the atoms and the cell, with the stress corrected for the finite cutoff. In our tests, runs on one structure settled in states up to 0.17 eV per atom apart, and volumes were up to 8% too small."}, "structure": {"cell": {"a": 6.868, "b": 7.376, "c": 8.662, "beta": 126.8}, "sites": [["Sr", "4e", 0.1808, 0.1572, 0.2804], ["Se", "4e", 0.3065, 0.6651, 0.1927], ["O", "4e", 0.1122, 0.662, 0.6129], ["O", "4e", 0.1885, 0.5048, 0.2473], ["O", "4e", 0.3288, 0.61, 0.0184], ["O", "4e", 0.4116, 0.216, 0.1249]], "relaxed_in": "MS2", "starting_structure": "a measured one from the Crystallography Open Database", "before_relaxation": {"space_group": "P2_1/c", "cell": {"a": 6.874, "b": 7.34, "c": 8.656, "beta": 127.08}, "sites": [["Sr", "4e", 0.1779, 0.1577, 0.2792], ["Se", "4e", 0.3078, 0.6651, 0.1936], ["O", "4e", 0.1158, 0.6625, 0.6154], ["O", "4e", 0.1932, 0.5052, 0.2484], ["O", "4e", 0.3257, 0.6094, 0.0192], ["O", "4e", 0.412, 0.2167, 0.1248]]}}, "values": {"volume_Å3_per_atom": 14.64, "density_g_per_cm3": 4.36, "formation_energy_eV_per_atom": -1.766, "band_gap_eV": 4.32, "least_direct_gap_eV": 4.32, "magnetic_order": "none"}, "measured": ["Measured at an unlisted temperature: a = 6.874 Å, b = 7.340 Å, c = 8.656 Å and β = 127.08° (Effenberger and Pertlik, Zeitschrift für Kristallographie, 1986; COD 9014342). The relaxed volume is 0.8% larger. In the measured cell, the relaxed fractional coordinates put every atom within 0.03 Å of its measured place."], "notes_on_the_results": {"notes": ["Relaxed SrSeO₄: space group P2_1/c, 24 atoms in the primitive cell, 14.64 Å³ per atom, 4.36 g/cm³", "Neighbours: Sr has 9 O at 2.57 to 2.99 Å [1 more O at 3.32 Å]. Se has 4 O (2 at 1.65, 1 at 1.66 and 1 at 1.67 Å) [SeO₄ tetrahedron, angles 103 to 114°]. O1 has 1 Se at 1.67 Å and 3 Sr (1 at 2.66, 1 at 2.73 and 1 at 2.99 Å). O2 has 1 Se at 1.65 Å and 2 Sr at 2.58 and 2.65 Å. O3 has 1 Se at 1.66 Å and 2 Sr at 2.58 and 2.73 Å. O4 has 1 Se at 1.65 Å and 2 Sr at 2.57 and 2.66 Å.", "Formation energy: −1.766 eV per atom, from fcc Sr (space group Fm-3m), trigonal Se (space group P3_121) and O₂ molecules.", "Magnetism: no moments survive from a start with parallel spins.", "Band gap (MS2): 4.32 eV, direct, at Γ. The valence bands are as high at the zone-boundary point k = (0.5, 0, 0), to within 0.01 eV. Here k is in the reciprocal axes of the conventional cell."]}, "run_times": {"this_calculation": ["The learned potential PET-MAD, first guess at the structure, which DFT may not use (24 atoms): 9 s on 4 vCPUs (Intel Xeon).", "VASP, MS2 single point (24 atoms, 16 k-points, spin-polarised, light settings): 8.7 min on 4 vCPUs (AMD EPYC).", "VASP, MS2 single point (24 atoms, 60 k-points): 5.0 min on 16 vCPUs (AMD EPYC).", "The learned potential PET-OMat, finite-difference Hessian to precondition DFT's relaxation (24 atoms): 12 s on 4 vCPUs (AMD EPYC).", "VASP, MS2 relaxation (24 atoms, 16 k-points, 5 steps): 6.5 min on 16 vCPUs (AMD EPYC).", "VASP, MS2 single point with band energies (24 atoms, 30 k-points, bands at 110 k-points): 10 min on 16 vCPUs (Intel Xeon).", "Together these used 6.4 vCPU-hours."]}}